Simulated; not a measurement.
{"formula": "Ba8SrB6N12", "space_group": "Pm-3m", "property": "large polarons", "method": {"name": "r²SCAN, by Fröhlich's model and Feynman's solution of it, from the band masses, the Born charges and the vibrations at Γ", "program": "dft", "known_error": "In our tests on six simple semiconductors and halides, the electrons' coupling lay within 20% of the value that follows from measurements in five (listed by Devreese, arXiv:cond-mat/0004497) and was half of it in CuCl (whose measured phonon we took from memory), and holes, edges of d or f bands and compounds of Pb, Bi or Po weren't tested."}, "notes": ["But for a few atoms, the crystal's cell is nearly 2 copies of a smaller one. The smaller cell's bands and phonon branches are folded into this one's zone, so a gap may be direct, or a state or mode lie at Γ, only by that folding.", "Masses are in electron masses, at the polar phonons' energy from each band edge, and α is the Fröhlich coupling. The model leaves out short-range forces, which can trap a carrier whatever its α.", "The remaining notes are on the crystal's structure and ground state.", "The gap in r²SCAN is typically 20 to 30% too narrow, by our tests."], "caution": "Some of these results are doubtful; see the notes after them.", "values": {"electron_frohlich_coupling": null, "electron_polaron_binding_meV": null, "electron_polaron_mass_m_e": null, "hole_frohlich_coupling": null, "hole_polaron_binding_meV": null, "hole_polaron_mass_m_e": null, "mean_longitudinal_polar_phonon_meV": null}, "structure": {"cell": {"a": 7.973}, "sites": [["Ba", "8g", 0.2619, 0.2619, 0.2619], ["Sr", "1a", 0, 0, 0], ["B", "3c", 0, 0.5, 0.5], ["B", "3d", 0.5, 0, 0], ["N", "6e", 0.3306, 0, 0], ["N", "6f", 0.1681, 0.5, 0.5]], "relaxed_in": "r²SCAN", "starting_structure": "a calculated one from the Materials Project"}, "ground_state": {"method": "r²SCAN", "program": "dft", "energy_above_hull_meV_per_atom": 0, "magnetic_order": "none"}, "notes_on_the_results": {"notes": ["A vibration at Γ is too near zero to tell whether the crystal would distort. It lies at 14i cm⁻¹, and its kinetic energy is 90% Ba and 10% N.", "ε∞ is 4.12. What follows is for the undistorted crystal, and leaves out any vibration that stays imaginary with the long wave's own field. By the others, 1/ε∞ − 1/ε₀, as a mean over directions, is 0.184. The longitudinal polar modes that screen most lie between 34 and 41 meV. Of all this, only ε∞ counts as a value.", "Electrons: the conductivity mass is 0.46, and α uses ⟨√m⟩² = 0.44. Summed over the polar modes, α is 2.22, and with a mean phonon of 43 meV the length √(ħ/2mω) is 14.2 Å. The polaron is bound by 98.3 meV, and its mass is 0.70. None of these numbers for the electrons counts as a value, since the crystal may distort.", "Holes: the conductivity mass is 1.1, and α uses ⟨√m⟩² = 1.2, over 6 bands. Summed over the polar modes, α is 3.63, and with a mean phonon of 43 meV the length √(ħ/2mω) is 8.7 Å. The polaron is bound by 164 meV, and its mass is 2.5. The bands' mixing, which is left out, would make the polaron heavier. By direction and band, the masses run from about 0.52 to 3.4 or more, so one mass stands for them only roughly. None of these numbers for the holes counts as a value, since the crystal may distort."]}, "run_times": {"this_property": ["r²SCAN DFPT Γ-point phonons, permittivity and Born charges with their ground state (27 atoms, 32 k-points, further k-points of its own for the field's response): 51 s on 16 vCPUs (AMD EPYC).", "r²SCAN single point with band energies (27 atoms, 3×3×3 k-mesh, bands at 49 k-points): 10 s on 16 vCPUs (AMD EPYC).", "Together these used 16 vCPU-minutes."]}}